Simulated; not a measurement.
{"formula": "Te2SeO7", "space_group": "Pmn2_1", "property": "lattice thermal conductivity", "of": {"temperature_K": 600}, "method": {"name": "the phonons' Boltzmann equation with three-phonon, four-phonon and isotope scattering, and wave-like tunnelling between branches, on forces from r²SCAN+rVV10", "program": "The DFT code, phono3py 4.13 and FourPhonon 1.3, with our own scripts for the force constants", "known_error": "Our test against measurement left out runs that failed such a check."}, "notes": ["The crystal is taken as perfectly ordered, and any mixing of its elements on one kind of site, as in a solid solution, would usually lower the conductivity, and greatly if their masses differ widely.", "An element's sites are numbered in the order in which the structure lists them.", "Wavevectors q are in the reciprocal axes of the conventional cell.", "The values leave out spin–orbit coupling.", "The remaining notes are on the crystal's structure and ground state.", "The gap in r²SCAN+rVV10 is typically 20 to 30% too narrow, by our tests."], "caution": "Some of these results are doubtful; see the notes after them.", "structure": {"cell": {"a": 8.577, "b": 7.371, "c": 4.768}, "sites": [["Te", "4b", 0.2062, 0.1709, 0], ["Se", "2a", 0, 0.4595, 0.4315], ["O", "2a", 0, 0.103, 0.1293], ["O", "2a", 0, 0.3027, 0.6792], ["O", "2a", 0, 0.6649, 0.5561], ["O", "4b", 0.1588, 0.431, 0.2363], ["O", "4b", 0.2147, 0.9165, 0.8469]], "relaxed_in": "r²SCAN+rVV10", "starting_structure": "a calculated one from the Open Quantum Materials Database"}, "values": {"conductivity_W_per_m_K": null}, "ground_state": {"method": "r²SCAN+rVV10", "program": "dft", "energy_above_hull_meV_per_atom": 37, "magnetic_order": "none"}, "notes_on_the_results": {"notes": ["The conductivity isn't settled, since much of the heat would pass by tunnelling between modes, which this method overestimates in a crystal of weakly bound layers, chains or molecules.", "The solution itself came to 1.04 W/(m K), as a mean over directions. That and the figures below may be far off, and count as no values. The force constants were fitted to the forces in 70 randomly displaced supercells, with Born charges found by perturbation theory with r²SCAN.", "By direction, the solution came to 0.90 W/(m K) along a, 0.91 along b and 1.32 along c. The lowest isn't settled, since much of it is tunnelling between modes, which this method overestimates across weakly bound layers or chains.", "The heat capacity is 2.52 MJ/(m³ K). In displacements as large as classical thermal motion's, the cubic forces are 21% of the harmonic ones. The strongest bonds set that figure, which says little of a loosely held atom. Over all the modes, most of which carry little heat, the phonons' widths are on average 6.9% of their frequencies, and would be 4.2% without four-phonon scattering. Four-phonon collisions make 23% of the scattering of those that carry the heat.", "Half of the heat is carried by phonons below 38 cm⁻¹, and nine tenths below 361, in a spectrum that reaches 930 and whose widest gap runs from 524 to 615. Half is carried by free paths of over 6.4 nm, in modes that hold 0.91% of the heat capacity. Half is carried by phonons that are faster than 1.9 km/s, and half by those that live longer than 3.3 ps. These medians follow whichever modes still carry the heat, so more scattering can raise them.", "By frequency, in steps of 100 cm⁻¹ from zero, the shares of the heat are 78, 8, 3, 2, 2, 0 and 3%, with 3% above 700. By branch, counted from the lowest at each wavevector, the first 6 carry 21, 25, 23, 3, 3 and 1%, and the other 54 together 23%.", "These are the 8 modes with the largest shares of the heat on this mesh of 315 wavevectors, each with its number of equivalent wavevectors, its frequency, speed and lifetime, and their joint share: branch 3 at q = (0, 1/7, 0), ×2, 22 cm⁻¹, 3.3 km/s, 15 ps, 3.4%; branch 3 at q = (0, 0, 1/9), ×2, 27 cm⁻¹, 3.2 km/s, 12 ps, 3.4%; branch 3 at q = (0, 1/7, 1/9), ×4, 38 cm⁻¹, 3.3 km/s, 6.9 ps, 3.3%; branch 2 at q = (0, 0, 1/9), ×2, 20 cm⁻¹, 2.5 km/s, 18 ps, 3.0%; branch 3 at q = (1/5, 0, 0), ×2, 29 cm⁻¹, 3.5 km/s, 8.7 ps, 2.9%; branch 2 at q = (1/5, 1/7, 1/9), ×8, 25 cm⁻¹, 2.0 km/s, 6.8 ps, 2.1%; branch 1 at q = (0, 1/7, 1/9), ×4, 17 cm⁻¹, 1.7 km/s, 17 ps, 2.1%; branch 1 at q = (1/5, 1/7, 1/9), ×8, 23 cm⁻¹, 2.0 km/s, 6.0 ps, 2.0%. The modes nearest Γ also stand for the longer waves that the mesh misses, so their shares, and those of the lowest frequencies, depend on the mesh. The four-phonon rates are sampled at random, so the lifetime and share of a mode that is scattered mostly that way can be far off.", "It would be 23% higher without four-phonon scattering, the same with one isotope of each element, and the same by relaxation times, which treat every collision as resisting the flow. Tunnelling between modes gives 40% of it, or 0.42 W/(m K), which is left out of the shares of the heat above. Our own correction for the longest sound waves, which phono3py's mesh samples poorly, gives 9% of the conductivity. In grains of 100 nm, whose walls scatter every phonon, it is 0.97 W/(m K), or 93% as much. Of the heat in those grains, tunnelling aside, half is carried below 43 cm⁻¹ and nine tenths below 407, and the lowest three branches carry 65%. Tunnelling isn't calculated again for the mean values without four-phonon scattering, with one isotope of each element and in grains, but is held at 0.42 W/(m K).", "By the fitted force constants, the lowest optical mode at Γ is 49 cm⁻¹, moving the atoms mostly along c, with 72% of its kinetic energy on Te and 26% on O (25% on O5); and the lowest mode of the waves that double the cell, at q = (1/2, 0, 0), is 29 cm⁻¹, with 66% of its kinetic energy on Te, 23% on O (14% on O5) and 10% on Se. Under 40 cm⁻¹ the fit can be off by tens of cm⁻¹, and can hide a weak instability.", "At 600 K its phonons are strongly damped. Heat then also shifts their frequencies, which is left out, and can change the value by a third or more.", "A separate calculation of its harmonic spectrum, by frozen waves, found no imaginary mode at its own wavevectors."]}, "run_times": {"this_property": ["Drawing of randomly displaced supercells: 2 s on 4 vCPUs (Intel Xeon).", "r²SCAN+rVV10 single point, 74 runs: from 7 s (60 atoms, 4 k-points) to 29 s (100 atoms, 6 k-points) on 16 vCPUs (AMD EPYC), summing to 18 min.", "r²SCAN DFPT permittivity and Born charges with their ground state (20 atoms, 45 k-points, further k-points of its own for the field's response): 19 s on 16 vCPUs (AMD EPYC).", "phono3py and FourPhonon, phonon Boltzmann transport with three-phonon scattering and randomly sampled four-phonon processes, after a fit of force constants to given forces (20 atoms, 315 three-phonon q-points): 6.1 min on 16 vCPUs (AMD EPYC).", "Together these used 6.5 vCPU-hours."]}}